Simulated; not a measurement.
{"formula": "RbF4", "space_group": "P1", "property": "refractive index and optical absorption", "method": {"name": "r²SCAN by independent particles, moved to HSE06's gap, without excitons, local fields, phonons or spin–orbit coupling", "program": "dft", "known_error": "In our tests on 54 crystals with direct gaps over 1.2 eV, it missed the refractive index measured below the gap by 3% on average, while Abbe numbers were about a quarter too high, and absorption near the edge was often only half the measured."}, "notes": ["The onsets share the error of HSE06's gap. In our tests on 150 semiconductors to which it gave 1 to 4 eV, HSE06 missed the measured gap by 0.3 eV on average, and was up to about 1 eV too narrow in ionic ones.", "Coordinates of k are in the reciprocal axes of the conventional cell.", "The remaining notes are on the crystal's structure and ground state.", "DFT overbinds the F₃⁻ ion. In our test of the free ion, F⁻ and F₂ bind by 1.03 eV in CCSD(T), but by 1.76 in r²SCAN and 1.24 in HSE06. So a crystal that holds it can seem more stable than it is, by about that difference for each ion. In our tests on three salts of Br₃⁻ and I₃⁻, which are measured from the solid halogens, r²SCAN and HSE06 differed by under 0.1 eV, against 0.6 to 0.7 for those of F₃⁻.", "The gap of a halide in r²SCAN is typically 25 to 35% too narrow, by our tests."], "values": {"refractive_index_at_long_wavelengths": 1.7, "electronic_permittivity": 3.02, "refractive_index_at_589_nm": 1.8, "refractive_index_at_589_nm_by_polarisation": {"at 40° from c": 1.33, "at 50° from c": 1.68, "at 47° from b": 2.38}, "birefringence_at_long_wavelengths": 0.846, "birefringence_at_589_nm": 1.053, "abbe_number": 9.1, "onset_of_direct_absorption_at_1_per_μm_eV": 3.83, "onset_above_band_gap_eV": 0.0, "onset_of_direct_absorption_at_10_per_μm_eV": 3.91, "direct_absorption_at_589_nm_per_μm": 0, "efficiency_of_an_ideal_solar_cell_0.5_μm_thick_by_direct_absorption_percent": 0.2}, "structure": {"cell": {"a": 4.538, "b": 5.398, "c": 7.608, "alpha": 89.14, "beta": 86.66, "gamma": 75.08}, "sites": [["Rb", "1a", 0, 0, 0], ["Rb", "1a", 0.4532, 0.6366, 0.4829], ["F", "1a", 0.2203, 0.2972, 0.7153], ["F", "1a", 0.2209, 0.3146, 0.2434], ["F", "1a", 0.4744, 0.0157, 0.2236], ["F", "1a", 0.5254, 0.0738, 0.7002], ["F", "1a", 0.5042, 0.4926, 1.0114], ["F", "1a", 0.6677, 0.6119, 0.8736], ["F", "1a", 0.878, 0.7997, 0.6841], ["F", "1a", 0.9746, 0.6117, 0.2584]], "relaxed_in": "r²SCAN", "starting_structure": "a guess, made by putting other elements into another crystal's structure, and relaxing or resizing it with learned potentials"}, "ground_state": {"method": "r²SCAN", "program": "dft", "energy_above_hull_meV_per_atom": 12, "magnetic_order": "none"}, "notes_on_the_results": {"notes": ["Every transition is moved up by 1.13 eV, which makes the least direct gap 3.83 eV, as in HSE06. That is also its band gap.", "The transition across r²SCAN's least direct gap, at the zone-boundary point k = (0.5, 0, 0.5), is weak: its Kane energy 2|p|²/m is 0.04 eV, as a mean over polarisations. The first transition at that point whose mean Kane energy is 1 eV or more lies 0.20 eV higher. But absorption is strong just above that gap, so the transition across the least direct gap doesn't describe the edge.", "Some polarisation reaches 1 per μm at 3.83 eV, and at 4.00 eV all of them do, a spread of 0.18 eV. The first polarisation lies at 50° from b and the last at 29° from c, 90° apart.", "Up to 11 eV, the mean ε₂, smoothed by 0.1 eV, has peaks of 11 at 4.1 eV, 0.56 at 6.8 eV, 0.77 at 9.4 eV and 1.5 at 10.4 eV.", "The mean indices, the absorption, its onsets and the efficiency are from n and k averaged over the three principal polarisations, whose permittivities are the eigenvalues of the complex tensor. The electronic permittivity is the mean of those eigenvalues in the static limit, and so needn't be the mean index squared.", "At photon energies where a polarisation has a negative ε₁ and an ε₂ under 0.05, it reflects light and hardly absorbs it, so its k counts as zero in the absorption, the onsets and the efficiency."]}, "run_times": {"this_property": ["HSE06 single point with band energies (10 atoms, 60 k-points, bands at 9 k-points): 24 s on 16 vCPUs (Intel Xeon).", "r²SCAN single point with independent-particle optics (10 atoms, 96 k-points, 74 bands, k·p interpolation between the k-points): 99 s on 4 vCPUs (Intel Xeon).", "r²SCAN single point with independent-particle optics (10 atoms, 96 k-points, 1 k-point for the optics, 18 empty bands): 57 s on 4 vCPUs (Intel Xeon).", "Together these used 17 vCPU-minutes."]}}